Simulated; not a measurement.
{"formula": "Sr2Au2Sn", "space_group": "C2/c", "property": "plasma frequency and Fermi velocity", "method": {"name": "r²SCAN", "program": "The DFT code and BoltzTraP2 26.3.1", "known_error": "In our tests on 28 metals, its plasma frequencies missed the measured ones by 13% in the median and were mostly too high, most of all in the magnets Fe and FeSn, at 1.7 and 2.6 times the measured."}, "notes": ["BoltzTraP2 interpolated the bands from 1675 irreducible k-points. The sums over the Fermi surface are at 300 K, without spin–orbit coupling. The plasma frequency is Drude's, unscreened. All electrons are taken to have one mean free path λ, which isn't calculated. Correlations that make electrons heavier are left out."], "structure": {"cell": {"a": 10.811, "b": 6.014, "c": 8.672, "beta": 105.32}, "sites": [["Sr", "8f", 0.1504, 0.145, 0.1504], ["Au", "8f", 0.1372, 0.3674, 0.4909], ["Sn", "4e", 0, 0.6678, 0.25]], "relaxed_in": "r²SCAN", "starting_structure": "a calculated one from the Alexandria database"}, "values": {"plasma_frequency_eV": 2.54, "rms_fermi_velocity_1e5_m_per_s": 5.59, "resistivity_times_mean_free_path_1e-16_ohm_m2": 46.0, "lowest_plasma_frequency_eV": 1.77, "highest_plasma_frequency_eV": 3.37, "resistivity_times_mean_free_path_along_best_axis_1e-16_ohm_m2": 27.9, "resistivity_times_mean_free_path_along_worst_axis_1e-16_ohm_m2": 82.5}, "ground_state": {"method": "r²SCAN", "program": "dft", "energy_above_hull_meV_per_atom": 21, "magnetic_order": "none"}, "notes_on_the_results": {"notes": ["The plasma frequency is 3.37 eV at 2° from [10−1], 2.20 at 11° from [101] and 1.77 along b, with a root mean square of 2.54. On their own k-mesh, these sums have 0.21 states per eV and atom at the Fermi level.", "The resistivity times λ is 27.9 × 10⁻¹⁶ Ω m² at 4° from [10−1], 58.1 at 17° from [101] and 82.5 along b, with a harmonic mean of 46.0.", "The remaining notes are on the crystal's structure and ground state.", "Another structure of this formula, one from Alexandria in space group Immm, lies 8 meV per atom below the crystal."]}, "run_times": {"this_property": ["r²SCAN single point with band energies, 8 runs (10 atoms, 192 k-points): from 12 s (bands at 86 k-points) to 82 s (bands at 320 k-points) on 16 vCPUs, summing to 4.7 min.", "BoltzTraP2, band interpolation and Boltzmann transport, 4 runs (10 atoms, 6 bands): from 4 s (86 irreducible k-points) to 16 s (1,675 irreducible k-points) on 4 vCPUs (AMD EPYC), summing to 31 s.", "Together these used 78 vCPU-minutes."]}}